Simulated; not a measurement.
{"formula": "Nb2Ni3Rh3", "space_group": "Pmmm", "property": "relaxed structure and formation energy", "method": {"name": "r²SCAN", "program": "dft", "known_error": "On alloys and other crystals with few anions or none in our tests, it missed measured formation enthalpies by 0.05 eV per atom and volumes by 1.5% on average. Its competing phases and elements may have used any of our builds. Put on one zero, their energies agreed within 0.13 meV per atom in nine of ten, but about one magnetic run in fifty ended in another state."}, "notes": ["A learned potential took the relaxation's first steps, and DFT finished it. No distortion of lower symmetry was looked for, except any that an order of spins or orbitals brings, so the crystal may be unstable against one.", "The hull is built from a list of measured and predicted phases of these elements, in the same method. Most of those were relaxed by a learned potential and then loosely by DFT, which in a few left the potential's cell as it was.", "In our tests the cohesive energies of 22 transition metals missed by 0.4 eV per atom on average, and a compound carries its elements' errors in proportion.", "The states at the Fermi level are averaged over about 0.1 eV.", "A label such as Ni1 counts that element's sites, in the structure's order.", "The formation energy is relative to bcc Nb, ferromagnetic fcc Ni and fcc Rh.", "Our list of phases has no other structure of this formula, so none was compared."], "values": {"formation_energy_eV_per_atom": -0.423, "energy_above_hull_meV_per_atom": 9, "cohesive_energy_eV_per_atom": 5.82, "band_gap_eV": 0.0, "states_at_fermi_level_per_eV_per_atom": 0.5, "unenhanced_sommerfeld_coefficient_mJ_per_K2_per_mol_of_atoms": 1.19, "density_g_per_cm3": 10.45, "volume_Å3_per_atom": 13.32, "magnetic_order": "none", "dimensions_of_bonding": 3, "is_polar": false, "nearest_neighbours_Å": {"Nb–Rh": 2.63, "Ni–Ni": 2.63, "Ni–Rh": 2.63}, "neighbours": {"Nb": "6 Rh (2 at 2.63 and 4 at 2.66 Å) and 6 Ni (2 at 2.64 and 4 at 2.69 Å) [cuboctahedron]", "Ni1": "4 Ni at 2.63 Å, 4 Nb at 2.64 Å and 4 Rh at 2.69 Å [cuboctahedron]", "Ni2": "2 Ni at 2.63 Å, 6 Rh (2 at 2.63 and 4 at 2.67 Å) and 4 Nb at 2.69 Å [cuboctahedron]", "Rh1": "8 Ni (4 at 2.63 and 4 at 2.69 Å) and 4 Nb at 2.63 Å [cuboctahedron]", "Rh2": "4 Nb at 2.66 Å, 4 Ni at 2.67 Å and 4 Rh at 2.69 Å [cuboctahedron]", "Rh3": "4 Nb at 2.66 Å, 4 Ni at 2.67 Å and 4 Rh at 2.69 Å [cuboctahedron]"}, "shortest_distances_of_other_pairs_Å": {"Nb–Nb": 3.66}, "lowest_mixture_of_other_formulas": [{"formula": "NbNi3", "space_group": "Pmmn", "share_of_atoms": 0.5, "formation_energy_eV_per_atom": -0.281, "structure_is_from": "the Materials Project"}, {"formula": "NbRh3", "space_group": "P6_3/mmc", "share_of_atoms": 0.5, "formation_energy_eV_per_atom": -0.582, "structure_is_from": "the Materials Project"}], "energy_above_that_mixture_meV_per_atom": 9}, "structure": {"cell": {"a": 3.794, "b": 3.802, "c": 7.39}, "sites": [["Nb", "2q", 0, 0, 0.2475], ["Ni", "1e", 0, 0.5, 0], ["Ni", "2t", 0.5, 0.5, 0.2466], ["Rh", "1b", 0.5, 0, 0], ["Rh", "1d", 0.5, 0, 0.5], ["Rh", "1g", 0, 0.5, 0.5]], "relaxed_in": "r²SCAN", "before_relaxation": {"source": "a calculated one from the Alexandria database", "space_group": "Pmmm", "cell": {"a": 3.834, "b": 3.844, "c": 7.49}, "sites": [["Nb", "2q", 0, 0, 0.2474], ["Ni", "1e", 0, 0.5, 0], ["Ni", "2t", 0.5, 0.5, 0.2468], ["Rh", "1b", 0.5, 0, 0], ["Rh", "1d", 0.5, 0, 0.5], ["Rh", "1g", 0, 0.5, 0.5]]}}, "notes_on_the_results": {"notes": ["No lower state came from starting with parallel or opposed spins."]}, "run_times": {"relaxation_and_ground_state": ["The learned potential PET-OMat, first guess at the structure, which DFT may not use (8 atoms): 9 s on 4 vCPUs (Intel Xeon).", "r²SCAN single point, 11 runs (8 atoms): from 6 s (320 k-points, light settings) to 35 s (294 k-points, spin-polarised, light settings) on 4 vCPUs (AMD EPYC), summing to 3.0 min.", "r²SCAN single point, 4 runs (16 atoms, spin-polarised, light settings): from 13 s (150 k-points) to 15 s (160 k-points) on 16 vCPUs (AMD EPYC), summing to 57 s.", "r²SCAN relaxation (8 atoms, 392 k-points, 5 steps): 9 s on 16 vCPUs (AMD EPYC).", "r²SCAN single point with band energies (8 atoms, 450 k-points, bands at 352 k-points): 11 s on 16 vCPUs (AMD EPYC).", "Together these used 33 vCPU-minutes."]}}